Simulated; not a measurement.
{"formula": "RhPt5", "space_group": "P4/mmm", "property": "magnetic ground state among collinear orders", "method": {"name": "r²SCAN", "program": "dft", "known_error": "On metals with no moment on V to Ni or in an f shell in our tests, it told rightly whether a magnet has a net moment or is an antiferromagnet in 4 of 7, gave moments to 7 of 18 that have no magnetic order, and made weak magnets' moments several times too large. Its competing phases and elements may have used one too. Put on one zero, their energies agreed within 0.13 meV per atom in nine of ten, but about one magnetic run in fifty ended in another state."}, "notes": ["The moments are spins alone, and a site's is that within a sphere whose radius is about 0.4 of its atom's shortest bond.", "A label such as Pt2 counts that element's sites, in the structure's order.", "The values with spin–orbit coupling rest on a further run, with no atom moved and the spins started along c. All the others leave it out.", "The magnetic orders were compared without spin–orbit coupling, which is strong on Rh, and can change which is lowest.", "r²SCAN can give a metal moments that are too large, or that the real one lacks, and can choose the wrong order."], "caution": "Some of these results are doubtful; see the notes after them.", "structure": {"cell": {"a": 2.765, "c": 11.838}, "sites": [["Rh", "1a", 0, 0, 0], ["Pt", "1d", 0.5, 0.5, 0.5], ["Pt", "2g", 0, 0, 0.331], ["Pt", "2h", 0.5, 0.5, 0.161]], "relaxed_in": "r²SCAN", "starting_structure": "a calculated one from the Alexandria database"}, "values": {"magnetic_order": "antiferromagnetic", "kind_of_order_is_decided_in_this_method": true, "net_moment_μB_per_formula_unit": 0.0, "site_moments_μB": {"Rh": [0.94, -0.94], "Pt2": [0.11, -0.11], "Pt3": [0.33, -0.33]}, "with_spin_orbit": {"sizes_of_spin_moments_μB": {"Rh": 0.79, "Pt": {"from": 0.0, "to": 0.25}}}, "without_it_on_the_same_k_points": {"sizes_of_spin_moments_μB": {"Rh": 0.92, "Pt": {"from": 0.0, "to": 0.31}}}, "list_of_orders": [{"order": "parallel spins", "energy_meV_per_magnetic_atom": 0}, {"order": "the ground state's order (spins opposed in all of the Pt3–Pt3 pairs at 8.04 Å)", "energy_meV_per_magnetic_atom": 2.6}, {"order": "no moments", "energy_meV_per_magnetic_atom": 57}]}, "ground_state": {"method": "r²SCAN", "program": "dft", "energy_above_hull_meV_per_atom": 3}, "notes_on_the_results": {"notes": ["By their coarse meshes of k-points, the list's energies can be several meV off.", "Spins are parallel out to 11.73 Å, and opposed in all of the Rh–Rh pairs at 11.84 Å and in all at 12.16 Å. The spins form alternating (001) layers, 11.8 Å apart.", "This is the lowest state found from 15 collinear starts. The list's distances and energies, per Rh, are from rougher runs with fewer k-points, on the structure relaxed from parallel spins. With the two compared states relaxed and with the full k-points, this state lies 5.6 meV per Rh below parallel spins."]}}